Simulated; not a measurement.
{"formula": "Sc6PdIn2", "space_group": "P-62m", "property": "a calculation that gave no result", "of": {"calculation": "magnetocrystalline anisotropy", "settings": {"functional": "r2SCAN", "self-consistent": false}}, "method": {"name": "magnetocrystalline anisotropy, for the crystal as relaxed in r²SCAN", "program": "dft"}, "notes": ["The remaining notes are on the crystal's structure and ground state.", "r²SCAN can give a metal moments that are too large, or that the real one lacks, and can choose the wrong order."], "structure": {"cell": {"a": 8.201, "c": 3.52}, "sites": [["Sc", "3f", 0.3934, 0, 0], ["Sc", "3g", 0.7492, 0, 0.5], ["Pd", "1a", 0, 0, 0], ["In", "2d", "1/3", "2/3", 0.5]], "relaxed_in": "r²SCAN", "starting_structure": "a calculated one from the Alexandria database"}, "ground_state": {"method": "r²SCAN", "program": "dft", "energy_above_hull_meV_per_atom": 20, "magnetic_order": "ferromagnetic"}, "notes_on_the_results": {"notes": ["The anisotropy is not settled, since the spins' response to spin–orbit coupling could not be solved."]}, "run_times": {"this_calculation": ["r²SCAN single point with force-theorem magnetic anisotropy, stopped by an error (9 atoms, 275 k-points, spin-polarised): 41 s on 16 vCPUs (AMD EPYC)."]}}